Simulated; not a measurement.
{"material": "amorphous Zr₀.₇Mg₀.₃O₁.₇ on monolayer WS₂", "family": "amorphous insulators on monolayer channels", "design": {"channel": "WS2", "host": "Zr", "guest": "Mg", "share": 0.3, "nitrogen": 0}, "what": "one periodic stack of amorphous Zr₀.₇Mg₀.₃O₁.₇ and monolayer WS₂, with two interfaces", "formula": "Mg13W12Zr30H8O77S24", "method": "A stack is periodic, with one perfect trigonal prismatic sheet of 12 formula units between the two faces of a film of the insulator. The film was melted and quenched alone by the learned potential PET-MAD, with every mass set to 25 u, and four hydrogens on each face, which extra anions balance (two H₂O in an oxide). Restraints kept it within 21 Å, the anions apart, and each hydrogen on an anion near its face. That potential, with D3's dispersion, laid the sheet on the film and set the stack's height. Then r²SCAN+rVV10 relaxed its atoms for up to about eight steps at Γ, and r²SCAN at one other k-point lined up the sheet and the film's middle by the potentials at their atoms. The insulator's edges are medians over 6 cells of the glass alone, which PET-MAD quenched and r²SCAN relaxed. They are from PBE0 with 1/ε∞ of exact exchange, in one snapshot of PET-MAD's zero-point and 300 K vibrations. The sheet is cut from the 2H crystal, as r²SCAN+rVV10 relaxes that. Its edges are the free sheet's in HSE06, each moved as spin–orbit coupling moves r²SCAN's. The code is our DFT code, but for the crystal, the spin–orbit shifts and the glass's ε∞, which are VASP's.", "check_against_measurements": {"summary": "This method failed its check, against 20 barriers for holes by photoemission on MoS₂ and WS₂ of one or more layers. A change of insulator was 1.31 eV off (root mean square), where 0.5 was allowed and predicting no change gives 1.28. The values were 1.0 eV off, and the worst, one each of TiO₂ and ZnO, 2.5 eV. Three changes of channel on silica were 0.95 eV off, against 0.57. Six conduction edges by internal photoemission were from 0.4 eV too low to 1.4 eV too high. These figures are from before hydrogen was tethered to the anions in the melt. The channel's gap, which the barrier for electrons subtracts, is unchecked, as are the density, the permittivity and the bonds.", "properties": {}}, "caveats": ["The barriers rest on the dipoles of the film's faces, which the potential and the assumed amount of hydrogen set, and the standard errors leave that out. The potential feels no long-range field, and nothing keeps a film unpolarised. So a stack's barriers are for the film's middle, between faces whose own can differ by 2 eV. An insulator that is grown on a sheet may meet it quite differently, and its screening of the sheet's gap isn't included.", "A stack has a gap if r²SCAN gives it over 0.3 eV at its one k-point. The others are averaged in, and the mean is unsound if they are the majority.", "By our own rule, a cell is partly crystallised if its cations' strongest Bragg peak is over half a perfect crystal's. Glassy ones have 0.15 to 0.4 of it, and some lie between.", "The hybrid's gaps of these glasses can miss those of real films by about 2 eV either way. Silica's is 9.9 eV against a measured 8.9 (Afanas'ev and Stesmans, 2000).", "The quick quench leaves defects in some films, such as molecules of water, or silicon with under four anions."], "against_photoemission": "This very pair wasn't compared. In the check's ZrO₂ on monolayer WS₂, the barrier for holes is 0.57 eV below one group's measured value. This design may miss by another amount.", "this_stack": {"electron_barrier_ev": 1.637, "hole_barrier_ev": 1.993, "r2scan_gap_at_one_k_point_ev": 2.447}, "mean_of_all_stacks": {"electron_barrier_ev": 2.061, "hole_barrier_ev": 1.567, "percent_with_a_gap": 100.0}, "partly_crystallised": false, "strongest_bragg_peak_of_the_cations": 0.303, "closest_pair_across_without_hydrogen": {"atoms": "S–O", "angstrom": 3.06}, "hydrogens_on_no_anion": 0, "oxygens_with_two_or_more_hydrogens": 0, "quench_ps": 14.4, "structure_from_learned_potential": {"lattice_angstrom": [[10.97, 0.0, 0.0], [-5.485, 9.5, 0.0], [0.0, 0.0, 24.134]], "sites_fractional": [["W", 0.1628, 0.6562, 0.0607], ["S", 0.8309, 0.3247, 0.9955], ["S", 0.8297, 0.3232, 0.1252], ["W", 0.3308, 0.9903, 0.0596], ["S", 0.9957, 0.6552, 0.9959], ["S", 0.9963, 0.6574, 0.1252], ["W", 0.1625, 0.1569, 0.0597], ["S", 0.8291, 0.8231, 0.996], ["S", 0.831, 0.8254, 0.1252], ["W", 0.3279, 0.4892, 0.0611], ["S", 0.9964, 0.158, 0.9954], ["S", 0.9967, 0.1571, 0.1249], ["W", 0.4977, 0.8253, 0.0611], ["S", 0.1633, 0.4906, 0.9959], ["S", 0.1621, 0.4903, 0.1257], ["W", 0.4963, 0.3235, 0.0603], ["S", 0.1626, 0.9895, 0.9949], ["S", 0.1628, 0.9881, 0.1232], ["W", 0.6636, 0.6568, 0.0614], ["S", 0.3295, 0.3243, 0.9956], ["S", 0.3289, 0.3224, 0.1249], ["W", 0.83, 0.9911, 0.0602], ["S", 0.4956, 0.6566, 0.9978], ["S", 0.4965, 0.6577, 0.1256], ["W", 0.6631, 0.1576, 0.0599], ["S", 0.3312, 0.8225, 0.9965], ["S", 0.3299, 0.8246, 0.1252], ["W", 0.8289, 0.4898, 0.0608], ["S", 0.4963, 0.1571, 0.995], ["S", 0.4957, 0.1564, 0.1247], ["W", 0.9954, 0.822, 0.0598], ["S", 0.663, 0.4914, 0.9961], ["S", 0.6624, 0.4899, 0.1257], ["W", 0.9968, 0.3241, 0.0605], ["S", 0.663, 0.9899, 0.9955], ["S", 0.6646, 0.9931, 0.1247], ["O", 0.0008, 0.8351, 0.534], ["Mg", 0.0817, 0.1767, 0.8232], ["O", 0.9015, 0.092, 0.3154], ["O", 0.5575, 0.9681, 0.4737], ["O", 0.0208, 0.4617, 0.4831], ["O", 0.8831, 0.7823, 0.6935], ["O", 0.7116, 0.8095, 0.4686], ["O", 0.2272, 0.8526, 0.7725], ["O", 0.0916, 0.3431, 0.2562], ["O", 0.5079, 0.5489, 0.7946], ["Zr", 0.6762, 0.6423, 0.4066], ["Zr", 0.0707, 0.823, 0.4515], ["Mg", 0.7681, 0.0586, 0.7477], ["O", 0.2551, 0.9444, 0.405], ["Zr", 0.3472, 0.8339, 0.6955], ["O", 0.3335, 0.9483, 0.6183], ["O", 0.1051, 0.0322, 0.337], ["O", 0.4875, 0.6027, 0.3882], ["O", 0.6528, 0.0209, 0.5761], ["Mg", 0.2159, 0.703, 0.8261], ["O", 0.7101, 0.5177, 0.3542], ["O", 0.4762, 0.1212, 0.5423], ["O", 0.9761, 0.0006, 0.8702], ["Zr", 0.7488, 0.9998, 0.5042], ["Zr", 0.4148, 0.574, 0.6065], ["O", 0.7134, 0.1722, 0.291], ["O", 0.3548, 0.6859, 0.8693], ["Zr", 0.3074, 0.0689, 0.7567], ["Mg", 0.1201, 0.1998, 0.2909], ["O", 0.3703, 0.5102, 0.6814], ["Zr", 0.3559, 0.1503, 0.6096], ["O", 0.1235, 0.9893, 0.6177], ["O", 0.6913, 0.8954, 0.7986], ["Zr", 0.4908, 0.712, 0.8162], ["O", 0.9473, 0.1825, 0.5229], ["Zr", 0.2691, 0.777, 0.3548], ["O", 0.6442, 0.7236, 0.8865], ["O", 0.2421, 0.1162, 0.836], ["O", 0.7141, 0.843, 0.3616], ["O", 0.167, 0.7967, 0.8853], ["O", 0.5969, 0.5427, 0.4851], ["O", 0.0544, 0.4001, 0.6765], ["Zr", 0.2247, 0.6091, 0.5048], ["O", 0.7125, 0.2552, 0.4013], ["Zr", 0.9367, 0.6445, 0.3299], ["O", 0.4247, 0.7134, 0.5361], ["O", 0.2651, 0.3057, 0.3535], ["Zr", 0.4363, 0.9121, 0.5533], ["O", 0.0664, 0.6062, 0.5727], ["Zr", 0.2669, 0.4819, 0.3797], ["O", 0.8617, 0.3548, 0.6008], ["O", 0.5671, 0.2369, 0.6414], ["Mg", 0.5597, 0.1662, 0.4649], ["O", 0.3056, 0.6797, 0.4264], ["O", 0.1321, 0.7324, 0.6739], ["O", 0.2569, 0.6049, 0.3213], ["O", 0.0559, 0.5649, 0.7786], ["Mg", 0.6663, 0.8804, 0.6232], ["Zr", 0.0271, 0.3197, 0.5972], ["O", 0.0649, 0.671, 0.396], ["O", 0.7948, 0.5733, 0.5864], ["O", 0.9748, 0.1337, 0.7507], ["Mg", 0.1016, 0.9167, 0.8616], ["O", 0.0524, 0.0086, 0.4541], ["O", 0.7871, 0.2488, 0.7463], ["Zr", 0.0137, 0.7301, 0.7448], ["Mg", 0.6685, 0.209, 0.581], ["O", 0.9849, 0.2846, 0.8425], ["Zr", 0.9246, 0.9806, 0.3815], ["O", 0.2386, 0.811, 0.5117], ["Zr", 0.6756, 0.9725, 0.3078], ["O", 0.8981, 0.7649, 0.2697], ["Zr", 0.986, 0.0142, 0.6874], ["O", 0.4408, 0.4102, 0.5799], ["O", 0.6387, 0.6863, 0.6076], ["O", 0.8249, 0.9138, 0.5626], ["O", 0.4581, 0.193, 0.3244], ["O", 0.8366, 0.0819, 0.4273], ["O", 0.2039, 0.3575, 0.7784], ["O", 0.0915, 0.9647, 0.746], ["O", 0.8609, 0.6262, 0.4773], ["O", 0.4674, 0.0416, 0.7229], ["Mg", 0.0934, 0.9243, 0.2667], ["O", 0.2728, 0.4366, 0.4663], ["Zr", 0.8979, 0.2869, 0.4378], ["O", 0.4899, 0.8957, 0.3502], ["Zr", 0.3974, 0.3703, 0.4974], ["Zr", 0.0211, 0.3699, 0.7599], ["Zr", 0.3889, 0.4003, 0.7422], ["O", 0.4542, 0.793, 0.6358], ["O", 0.583, 0.4477, 0.7025], ["O", 0.0374, 0.1555, 0.6213], ["Mg", 0.1267, 0.8111, 0.5935], ["O", 0.4812, 0.2599, 0.7777], ["Zr", 0.7338, 0.6007, 0.6621], ["O", 0.2155, 0.4698, 0.5708], ["Zr", 0.8135, 0.841, 0.8406], ["Mg", 0.929, 0.2991, 0.3005], ["O", 0.9065, 0.7818, 0.3898], ["Zr", 0.305, 0.1452, 0.3759], ["Zr", 0.668, 0.3089, 0.3306], ["O", 0.7468, 0.2877, 0.5036], ["O", 0.0346, 0.3583, 0.3778], ["O", 0.3083, 0.1915, 0.691], ["O", 0.1692, 0.106, 0.2346], ["Zr", 0.8799, 0.4897, 0.5305], ["Zr", 0.6283, 0.2825, 0.72], ["O", 0.7842, 0.9647, 0.6832], ["O", 0.3808, 0.731, 0.7542], ["O", 0.4334, 0.2489, 0.4423], ["Mg", 0.9943, 0.5324, 0.6509], ["O", 0.6418, 0.8655, 0.2395], ["O", 0.2576, 0.1775, 0.5385], ["O", 0.9261, 0.7524, 0.8178], ["Zr", 0.0497, 0.0449, 0.5472], ["O", 0.8757, 0.4506, 0.3025], ["O", 0.1366, 0.7854, 0.2968], ["O", 0.8514, 0.5275, 0.7018], ["Mg", 0.5211, 0.8029, 0.4184], ["Zr", 0.7664, 0.7101, 0.533], ["H", 0.811, 0.762, 0.2616], ["H", 0.1594, 0.4422, 0.2584], ["H", 0.2063, 0.1477, 0.1994], ["H", 0.5649, 0.7892, 0.2203], ["H", 0.5972, 0.6906, 0.9219], ["H", 0.3272, 0.1812, 0.8552], ["H", 0.2292, 0.8084, 0.9154], ["H", 0.907, 0.2604, 0.8668]]}, "structure_after_r2scan": {"lattice_angstrom": [[10.97, 0.0, 0.0], [-5.485, 9.5, 0.0], [0.0, 0.0, 24.134]], "sites_fractional": [["W", 0.1753, 0.6586, 0.0555], ["S", 0.8429, 0.3262, 0.9901], ["S", 0.8421, 0.3253, 0.1203], ["W", 0.3431, 0.9923, 0.055], ["S", 0.0077, 0.6572, 0.9905], ["S", 0.0086, 0.6585, 0.1207], ["W", 0.1752, 0.1592, 0.0552], ["S", 0.8425, 0.8253, 0.9904], ["S", 0.8425, 0.8262, 0.1204], ["W", 0.3422, 0.493, 0.0555], ["S", 0.0093, 0.1603, 0.9903], ["S", 0.0087, 0.1592, 0.1204], ["W", 0.5105, 0.8259, 0.0555], ["S", 0.1761, 0.4929, 0.9901], ["S", 0.1758, 0.4929, 0.1208], ["W", 0.5086, 0.3255, 0.0551], ["S", 0.1752, 0.9921, 0.9903], ["S", 0.1755, 0.99, 0.1191], ["W", 0.6755, 0.6591, 0.0556], ["S", 0.3421, 0.3262, 0.9901], ["S", 0.3421, 0.3256, 0.1204], ["W", 0.8428, 0.9929, 0.055], ["S", 0.5089, 0.6588, 0.9906], ["S", 0.5092, 0.6592, 0.1208], ["W", 0.6759, 0.1588, 0.0548], ["S", 0.3442, 0.8253, 0.9914], ["S", 0.3431, 0.826, 0.1204], ["W", 0.8421, 0.4921, 0.0556], ["S", 0.5091, 0.1591, 0.9899], ["S", 0.5093, 0.1589, 0.12], ["W", 0.008, 0.8241, 0.0551], ["S", 0.6755, 0.4927, 0.9903], ["S", 0.6751, 0.4919, 0.1204], ["W", 0.0096, 0.3264, 0.0555], ["S", 0.676, 0.9919, 0.9896], ["S", 0.6769, 0.9935, 0.1202], ["O", 0.9965, 0.8342, 0.5356], ["Mg", 0.0793, 0.1833, 0.8279], ["O", 0.8968, 0.0891, 0.3166], ["O", 0.5518, 0.968, 0.4754], ["O", 0.0171, 0.463, 0.4848], ["O", 0.8693, 0.7833, 0.6976], ["O", 0.7035, 0.8084, 0.4698], ["O", 0.2253, 0.8528, 0.7727], ["O", 0.0864, 0.3412, 0.2582], ["O", 0.4865, 0.5336, 0.8023], ["Zr", 0.6727, 0.6423, 0.4079], ["Zr", 0.0661, 0.8224, 0.4532], ["Mg", 0.7508, 0.0592, 0.7489], ["O", 0.2498, 0.9437, 0.4069], ["Zr", 0.3461, 0.8324, 0.6987], ["O", 0.3326, 0.9496, 0.6208], ["O", 0.1015, 0.0312, 0.3388], ["O", 0.4821, 0.5989, 0.3905], ["O", 0.6463, 0.0198, 0.5775], ["Mg", 0.2204, 0.7037, 0.8239], ["O", 0.707, 0.5171, 0.356], ["O", 0.4709, 0.1225, 0.5436], ["O", 0.9806, 0.0088, 0.8742], ["Zr", 0.742, 0.9981, 0.5055], ["Zr", 0.4088, 0.5721, 0.6091], ["O", 0.7079, 0.1703, 0.2935], ["O", 0.3504, 0.6826, 0.8739], ["Zr", 0.304, 0.0677, 0.7575], ["Mg", 0.1138, 0.196, 0.2916], ["O", 0.3712, 0.5138, 0.6847], ["Zr", 0.3516, 0.1524, 0.6105], ["O", 0.1211, 0.9907, 0.6185], ["O", 0.6695, 0.9028, 0.8012], ["Zr", 0.4886, 0.7081, 0.8222], ["O", 0.9396, 0.1838, 0.5227], ["Zr", 0.2653, 0.7749, 0.3575], ["O", 0.6723, 0.7318, 0.8778], ["O", 0.24, 0.1116, 0.8374], ["O", 0.7101, 0.839, 0.3621], ["O", 0.1714, 0.7959, 0.8844], ["O", 0.5919, 0.5448, 0.4875], ["O", 0.0483, 0.3963, 0.678], ["Zr", 0.2207, 0.6077, 0.507], ["O", 0.7101, 0.2552, 0.4032], ["Zr", 0.9331, 0.6423, 0.3319], ["O", 0.4194, 0.714, 0.539], ["O", 0.26, 0.3039, 0.3542], ["Zr", 0.4302, 0.9134, 0.5546], ["O", 0.0636, 0.606, 0.5743], ["Zr", 0.2615, 0.4788, 0.3816], ["O", 0.8577, 0.3552, 0.6022], ["O", 0.5647, 0.2417, 0.6429], ["Mg", 0.556, 0.1674, 0.4663], ["O", 0.3016, 0.6781, 0.4287], ["O", 0.1314, 0.7333, 0.675], ["O", 0.2525, 0.6026, 0.3237], ["O", 0.0522, 0.5665, 0.779], ["Mg", 0.6597, 0.8786, 0.6242], ["Zr", 0.0202, 0.3172, 0.5978], ["O", 0.0606, 0.6692, 0.3981], ["O", 0.792, 0.5752, 0.588], ["O", 0.9493, 0.1015, 0.7621], ["Mg", 0.1003, 0.9165, 0.8665], ["O", 0.0457, 0.0081, 0.4557], ["O", 0.7866, 0.255, 0.7476], ["Zr", 0.0112, 0.7322, 0.7447], ["Mg", 0.6639, 0.2096, 0.5828], ["O", 0.9888, 0.2977, 0.8453], ["Zr", 0.9195, 0.9787, 0.3831], ["O", 0.2341, 0.8109, 0.5129], ["Zr", 0.6703, 0.9714, 0.3099], ["O", 0.8959, 0.7622, 0.2708], ["Zr", 0.9746, 0.0125, 0.6897], ["O", 0.4362, 0.4063, 0.5826], ["O", 0.633, 0.6845, 0.6091], ["O", 0.8196, 0.9136, 0.5636], ["O", 0.4532, 0.1913, 0.3265], ["O", 0.827, 0.0776, 0.4278], ["O", 0.189, 0.3452, 0.7749], ["O", 0.0915, 0.9657, 0.7435], ["O", 0.8546, 0.6258, 0.4784], ["O", 0.4681, 0.0426, 0.7247], ["Mg", 0.0905, 0.9219, 0.2698], ["O", 0.2683, 0.4362, 0.4685], ["Zr", 0.8942, 0.2839, 0.4413], ["O", 0.4859, 0.8932, 0.3528], ["Zr", 0.394, 0.3709, 0.4995], ["Zr", 0.0136, 0.3723, 0.7611], ["Zr", 0.3823, 0.396, 0.7442], ["O", 0.4489, 0.7876, 0.6397], ["O", 0.5831, 0.4505, 0.7083], ["O", 0.0276, 0.1522, 0.6229], ["Mg", 0.1251, 0.8121, 0.595], ["O", 0.4749, 0.257, 0.7804], ["Zr", 0.7277, 0.6, 0.664], ["O", 0.2111, 0.4668, 0.5729], ["Zr", 0.8298, 0.8751, 0.8287], ["Mg", 0.9246, 0.2971, 0.3033], ["O", 0.904, 0.782, 0.3911], ["Zr", 0.3007, 0.1448, 0.3779], ["Zr", 0.6642, 0.3085, 0.3328], ["O", 0.7418, 0.2898, 0.5055], ["O", 0.0299, 0.3537, 0.3809], ["O", 0.3105, 0.1955, 0.692], ["O", 0.1574, 0.0988, 0.2344], ["Zr", 0.8761, 0.4913, 0.532], ["Zr", 0.6215, 0.2815, 0.7218], ["O", 0.7754, 0.9706, 0.684], ["O", 0.3743, 0.7283, 0.7603], ["O", 0.4286, 0.249, 0.4442], ["Mg", 0.9923, 0.5327, 0.652], ["O", 0.6298, 0.8661, 0.2402], ["O", 0.2508, 0.1785, 0.5398], ["O", 0.9296, 0.7659, 0.8172], ["Zr", 0.0444, 0.0429, 0.5487], ["O", 0.8722, 0.4487, 0.3047], ["O", 0.1339, 0.783, 0.2993], ["O", 0.8527, 0.5349, 0.7018], ["Mg", 0.5159, 0.7995, 0.421], ["Zr", 0.761, 0.7094, 0.5347], ["H", 0.8102, 0.7629, 0.2627], ["H", 0.1535, 0.4407, 0.26], ["H", 0.1925, 0.1383, 0.1987], ["H", 0.5495, 0.7789, 0.2289], ["H", 0.662, 0.6416, 0.8895], ["H", 0.3281, 0.1771, 0.8548], ["H", 0.2398, 0.8048, 0.9115], ["H", 0.933, 0.308, 0.8742]]}, "definitions": "The barrier for holes is the channel's valence edge less the insulator's, and that for electrons is the insulator's conduction edge less the channel's. By our own rule, the glass's valence edge passes over one filled level for every 20 anions, which in oxides usually puts it 0.2 to 0.7 eV under the highest, and with nitrogen can put it further. Its conduction edge passes over up to as many empty levels that are spread over fewer than ten atoms.", "run_times": ["r²SCAN and HSE06 on the channel in our DFT code, 2 runs (3 to 12 atoms): 22 to 28 s each on 16 vCPUs (AMD EPYC, Intel Xeon).", "melt, quench and vibrations of the glass with PET-MAD, 6 runs (108 atoms): 1,157 to 1,258 s each on 4 vCPUs (Intel Xeon).", "r²SCAN relaxation of the glass in our DFT code, 6 runs (108 atoms): 94 to 515 s each on 16 vCPUs (AMD EPYC, Intel Xeon).", "levels of the glass in our DFT code, once with HSE06 and twice with dielectric-dependent PBE0, 6 runs (108 atoms): 250 to 481 s each on 16 vCPUs (AMD EPYC).", "melt and quench of the film with PET-MAD, 16 runs (128 atoms): 1,158 to 2,817 s each on 4 vCPUs (AMD EPYC, Intel Xeon).", "relaxation of the sheet on the film with PET-MAD and D3, 16 runs (164 atoms): 491 to 962 s each on 4 vCPUs (AMD EPYC).", "r²SCAN+rVV10 relaxation of the stack in our DFT code, 16 runs (164 atoms): 63 to 122 s each on 16 vCPUs (AMD EPYC)."]}